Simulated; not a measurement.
{"formula": "Y3Ga4Al4", "space_group": "Immm", "property": "plasma frequency and Fermi velocity", "method": {"name": "r²SCAN", "program": "The DFT code and BoltzTraP2 26.3.1", "known_error": "In our tests on 28 metals, its plasma frequencies missed the measured ones by 13% in the median and were mostly too high, most of all in the magnets Fe and FeSn, at 1.7 and 2.6 times the measured."}, "notes": ["BoltzTraP2 interpolated the bands from 3112 irreducible k-points. The sums over the Fermi surface are at 300 K, without spin–orbit coupling. The plasma frequency is Drude's, unscreened. All electrons are taken to have one mean free path λ, which isn't calculated. Correlations that make electrons heavier are left out."], "structure": {"cell": {"a": 4.2, "b": 7.081, "c": 14.69}, "sites": [["Y", "2a", 0, 0, 0], ["Y", "4j", 0.5, 0, 0.3736], ["Ga", "4h", 0, 0.1773, 0.5], ["Ga", "4i", 0, 0, 0.2197], ["Al", "8l", 0, 0.3161, 0.3436]], "relaxed_in": "r²SCAN", "starting_structure": "a calculated one from the Alexandria database"}, "values": {"plasma_frequency_eV": 3.45, "rms_fermi_velocity_1e5_m_per_s": 4.82, "resistivity_times_mean_free_path_1e-16_ohm_m2": 21.9, "lowest_plasma_frequency_eV": 3.23, "highest_plasma_frequency_eV": 3.57, "resistivity_times_mean_free_path_along_best_axis_1e-16_ohm_m2": 20.0, "resistivity_times_mean_free_path_along_worst_axis_1e-16_ohm_m2": 25.3}, "ground_state": {"method": "r²SCAN", "program": "dft", "energy_above_hull_meV_per_atom": 85, "magnetic_order": "none"}, "notes_on_the_results": {"notes": ["The plasma frequency is 3.57 eV along b, 3.55 along a and 3.23 along c, with a root mean square of 3.45. On their own k-mesh, these sums have 0.39 states per eV and atom at the Fermi level.", "The resistivity times λ is 20.0 × 10⁻¹⁶ Ω m² along b, 20.9 along a and 25.3 along c, with a harmonic mean of 21.9."]}, "run_times": {"this_property": ["r²SCAN single point with band energies, 10 runs (11 atoms, 240 k-points): from 7 s (bands at 171 k-points) to 61 s (bands at 1,556 k-points) on 16 vCPUs, summing to 4.0 min.", "BoltzTraP2, band interpolation and Boltzmann transport, 5 runs (11 atoms, 6 bands): from 3 s (77 irreducible k-points) to 63 s (3,112 irreducible k-points) on 4 vCPUs (AMD EPYC), summing to 84 s.", "Together these used 69 vCPU-minutes."]}}